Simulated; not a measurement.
{"formula": "FrSbCl4", "space_group": "C2/m", "property": "refractive index and optical absorption", "method": {"name": "r²SCAN+rVV10 by independent particles, moved to HSE06's gap, without excitons, local fields, phonons or spin–orbit coupling", "program": "dft", "known_error": "In our tests on 54 crystals with direct gaps over 1.2 eV, it missed the refractive index measured below the gap by 3% on average, while Abbe numbers were about a quarter too high, and absorption near the edge was often only half the measured."}, "notes": ["Local fields, which are strong in a molecule or a molecular ion, would lower the index most along its bonds, and can halve the birefringence.", "The onsets rest on HSE06's gap, which is too narrow in such halides, and leave out excitons, which lower a real edge and so take back part of that error. In our tests on five, that gap lay from 1.5 eV under the measured edge of absorption to 0.3 above it.", "Coordinates of k are in the reciprocal axes of the conventional cell.", "The remaining notes are on the crystal's structure and ground state.", "Nearly all the compounds of Fr from which the hull is built are copies of like elements' compounds, so a missing competing phase is likelier than usual.", "The gap of a halide in r²SCAN+rVV10 is typically 25 to 35% too narrow, by our tests.", "With spin–orbit coupling a gap in r²SCAN+rVV10 is usually too narrow, so it needn't be nearer the real one than the gap without."], "caution": "Some of these results are doubtful; see the notes after them.", "values": {"refractive_index_at_long_wavelengths": 1.94, "electronic_permittivity": 3.78, "refractive_index_at_589_nm": 2.0, "refractive_index_at_589_nm_by_polarisation": {"at 55° from c": 1.91, "at 30° from a": 2.04, "along b": 2.06}, "birefringence_at_long_wavelengths": 0.129, "birefringence_at_589_nm": 0.15, "abbe_number": 22, "onset_of_direct_absorption_at_1_per_μm_eV": 4.65, "onset_above_band_gap_eV": 0.24, "onset_of_direct_absorption_at_10_per_μm_eV": 4.67, "direct_absorption_at_589_nm_per_μm": 0, "efficiency_of_an_ideal_solar_cell_0.5_μm_thick_by_direct_absorption_percent": 0.0}, "structure": {"cell": {"a": 12.494, "b": 7.359, "c": 8.969, "beta": 115.16}, "sites": [["Fr", "4i", 0.1157, 0, 0.3702], ["Sb", "4i", 0.3852, 0, 0.1072], ["Cl", "4g", 0, 0.2431, 0], ["Cl", "4i", 0.4274, 0, 0.6508], ["Cl", "8j", 0.1788, 0.2469, 0.7577]], "relaxed_in": "r²SCAN+rVV10", "starting_structure": "a guess, made by putting other elements into another crystal's structure, with its cell estimated from like compounds, by learned potentials and a fit to DFT's volumes"}, "ground_state": {"method": "r²SCAN+rVV10", "program": "dft", "energy_above_hull_meV_per_atom": 11, "magnetic_order": "none"}, "notes_on_the_results": {"notes": ["Every transition is moved up by 0.62 eV, which makes the least direct gap 4.65 eV, as in HSE06. The band gap in HSE06 is 4.41 eV, and without phonons nothing is absorbed between the two.", "The transition across r²SCAN+rVV10's least direct gap, at the zone-boundary point k = (0, 0, 0.5), is allowed: its Kane energy 2|p|²/m is 1.19 eV, as a mean over polarisations.", "Up to 12 eV, the mean ε₂, smoothed by 0.1 eV, has 5 peaks, of which the lowest in energy and the most prominent are 4.4 at 5.0 eV, 5.5 at 5.6 eV, 4.6 at 6.9 eV and 2.7 at 8.3 eV.", "Spin–orbit coupling, which is left out, narrows the least direct gap by 0.18 eV, and may move the onsets by as much."]}, "run_times": {"this_property": ["HSE06 single point with band energies (12 atoms, 16 k-points, bands at 6 k-points): 15 s on 16 vCPUs (AMD EPYC).", "r²SCAN+rVV10 single point with independent-particle optics, 2 runs (12 atoms, 48 k-points): 71 s (1 k-point for the optics, 32 empty bands) and 15 min (66 empty bands, k·p interpolation between the k-points) on 4 vCPUs (Intel Xeon).", "Together these used 67 vCPU-minutes."]}}